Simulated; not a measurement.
{"formula": "CsRbSiO3", "space_group": "C2/m", "property": "effective masses", "method": {"name": "r²SCAN without spin–orbit coupling or phonons, as the bare bands' conductivity masses, averaged over each edge's carriers at 300 K", "program": "The DFT code and BoltzTraP2 26.3.1", "known_error": "We have no test on bands as narrow as its holes', whose masses depend strongly on the functional, and whose real carriers often hop as small polarons, while in our tests the electrons' masses of 12 semiconductors were 8% off HSE06's."}, "notes": ["A carrier's mass is the harmonic mean over directions.", "The distance to the next band is the least at one k-point, among the states within 0.1 eV of the edge.", "Coordinates of k are in the reciprocal axes of the conventional cell.", "The remaining notes are on the crystal's structure and ground state.", "The gap in r²SCAN is typically 20 to 30% too narrow, by our tests."], "values": {"electron_mass_mₑ": 0.42, "electron_masses_by_direction_mₑ": {"along b": 0.4, "at 10° from [10−1]": 0.42, "at 14° from [101]": 0.43}, "electron_density_of_states_mass_mₑ": 0.41, "effective_density_of_conduction_states_at_300_K_per_cm3": 6.6e+18, "conduction_bottom_at": "Γ", "distance_to_the_next_conduction_band_eV": 1.42, "hole_mass_mₑ": 13, "hole_masses_by_direction_mₑ": {"at 9° from [10−1]": 6.7, "at 14° from [101]": 21, "along b": 34}, "hole_density_of_states_mass_mₑ": 12, "effective_density_of_valence_states_at_300_K_per_cm3": 1.1e+21, "valence_top_at": "zone-boundary point k = (1, 0, −0.5)", "distance_to_the_next_valence_band_eV": 0.09}, "structure": {"cell": {"a": 11.723, "b": 6.134, "c": 8.411, "beta": 128.94}, "sites": [["Cs", "4i", 0.192, 0, 0.7935], ["Rb", "4i", 0.4367, 0, 0.6601], ["Si", "4i", 0.1165, 0, 0.1767], ["O", "4g", 0, 0.1951, 0], ["O", "4i", 0.119, 0, 0.3683], ["O", "4i", 0.2719, 0, 0.2252]], "relaxed_in": "r²SCAN", "starting_structure": "a calculated one from the Open Quantum Materials Database"}, "ground_state": {"method": "r²SCAN", "program": "dft", "energy_above_hull_meV_per_atom": 16, "magnetic_order": "none"}, "run_times": {"this_property": ["r²SCAN single point with band energies, 5 runs (12 atoms, 45 k-points): from 6 s to 27 s (both of those: bands at 320 k-points) on 16 vCPUs, summing to 66 s.", "BoltzTraP2, band interpolation and Boltzmann transport (12 atoms, 4 bands, 363 irreducible k-points): 5 s on 4 vCPUs (AMD EPYC).", "Together these used 18 vCPU-minutes."]}}